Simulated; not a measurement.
{"formula": "PdAu6", "space_group": "P4/mmm", "property": "electric field gradients and quadrupole couplings", "method": {"name": "r²SCAN", "program": "our DFT code", "known_error": "These runs use's own PAW data, which differ from the ground state's."}, "notes": ["The gradients are for atoms at rest. Vzz is the tensor's principal value of largest size. A coupling is the size of eQVzz/h, for the isotope's tabulated quadrupole moment Q (Stone, IAEA, INDC(NDS)-0833, 2021). A site's number counts its element's sites in the structure's order.", "Spin–orbit coupling is left out, which can move the gradients at and beside Au. In our tests it moved some heavy elements' by next to nothing, and Bi's in Bi₂Se₃ by over half."], "caution": "Some of these results are doubtful; see the notes after them.", "values": {"sites": {"Pd": {"Vzz_1e21_V_per_m2": 0.74, "asymmetry": 0.0, "isotope": "105Pd", "quadrupole_coupling_size_MHz": 11.8, "highest_NQR_line_MHz": 3.55}, "Au1": {"Vzz_1e21_V_per_m2": -17.0, "asymmetry": 0.0, "Vzz_axis": "along c", "isotope": "197Au", "quadrupole_coupling_size_MHz": 225, "highest_NQR_line_MHz": 113}, "Au2": {"Vzz_1e21_V_per_m2": 2.53, "asymmetry": 0.0, "Vzz_axis": "along c", "isotope": "197Au", "quadrupole_coupling_size_MHz": 33.5, "highest_NQR_line_MHz": 16.8}, "Au3": {"Vzz_1e21_V_per_m2": -9.86, "asymmetry": 0.17, "Vzz_axis": "at right angles to c", "isotope": "197Au", "quadrupole_coupling_size_MHz": 130, "highest_NQR_line_MHz": 65.6}}}, "structure": {"cell": {"a": 3.994, "c": 8.097}, "sites": [["Pd", "1a", 0, 0, 0], ["Au", "1b", 0, 0, 0.5], ["Au", "1c", 0.5, 0.5, 0], ["Au", "4i", 0, 0.5, 0.2582]], "relaxed_in": "r²SCAN", "starting_structure": "a calculated one from the Alexandria database"}, "ground_state": {"method": "r²SCAN", "program": "our DFT code", "energy_above_hull_meV_per_atom": 51, "magnetic_order": "none"}, "notes_on_the_results": {"notes": ["At Au2, a coarser mesh of k-points changes the gradient by 5%.", "By Löwdin's projections in our DFT code, Au1's d orbitals hold 9.76 electrons, and dxy + dx²−y² − (dxz + dyz)/2 − dz² is +0.04, with z along the axis of Vzz; Au2's d orbitals hold 9.78 electrons, and dxy + dx²−y² − (dxz + dyz)/2 − dz² is 0.00, with z along the axis of Vzz; Au3's d orbitals hold 9.76 electrons, and dxy + dx²−y² − (dxz + dyz)/2 − dz² is +0.03, with z along the axis of Vzz. These counts move charge from anions to cations, so they compare only between sites with like neighbours, and to about 0.03 electron. A positive imbalance makes Vzz more positive, but uneven p orbitals, which aren't counted, often outweigh it.", "The gradient at Pd is what is left of large parts that cancel. In our repeats of gradients over 0.3 × 10²¹ V/m² that passed our other checks, our DFT code's and VASP's sizes differed by over a quarter at 3 of 36 sites of Pd.", "The gradient at Au1, Au2 and Au3 is less sure than the known error says. Those of linear gold(I) were 11 to 38% too small, and those of square-planar gold(III) up to 1.9 mm/s off, most of all where the measured one is near zero.", "At Pd, a coarser mesh of k-points may change the gradient by up to a quarter, or by 0.04 × 10²¹ V/m² where it is small.", "The remaining notes are on the crystal's structure and ground state.", "Another structure of this formula, one from Alexandria in space group R-3m, lies 26 meV per atom below the crystal."]}, "run_times": {"this_property": ["Our DFT code, r²SCAN single point with electric field gradients (7 atoms, 3,072 k-points): 59 s on 4 vCPUs (Intel Xeon).", "Our DFT code, r²SCAN single point with electric field gradients on a coarser k-mesh as a check (7 atoms, 1,440 k-points): 43 s on 4 vCPUs (Intel Xeon).", "Our DFT code, r²SCAN single point (7 atoms, 648 k-points): 22 s on 4 vCPUs (Intel Xeon).", "Together these used 8.3 vCPU-minutes."]}}